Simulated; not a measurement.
{"formula": "La5In2Ge", "space_group": "Pbam", "property": "plasma frequency and Fermi velocity", "method": {"name": "r²SCAN", "program": "The DFT code and BoltzTraP2 26.3.1", "known_error": "In our tests on 28 metals, its plasma frequencies missed the measured ones by 13% in the median and were mostly too high, most of all in the magnets Fe and FeSn, at 1.7 and 2.6 times the measured."}, "notes": ["BoltzTraP2 interpolated the bands from 504 irreducible k-points. The sums over the Fermi surface are at 300 K, without spin–orbit coupling. The plasma frequency is Drude's, unscreened. All electrons are taken to have one mean free path λ, which isn't calculated. Correlations that make electrons heavier are left out."], "values": {"plasma_frequency_eV": 1.92, "rms_fermi_velocity_1e5_m_per_s": 2.31, "resistivity_times_mean_free_path_1e-16_ohm_m2": 33.3, "lowest_plasma_frequency_eV": 1.5, "highest_plasma_frequency_eV": 2.53, "resistivity_times_mean_free_path_along_best_axis_1e-16_ohm_m2": 19.2, "resistivity_times_mean_free_path_along_worst_axis_1e-16_ohm_m2": 52.8}, "structure": {"cell": {"a": 7.004, "b": 13.509, "c": 5.381}, "sites": [["La", "2a", 0, 0, 0], ["La", "4g", 0.1441, 0.2834, 0], ["La", "4h", 0.1469, 0.586, 0.5], ["In", "4h", 0.1027, 0.8445, 0.5], ["Ge", "2c", 0, 0.5, 0]], "relaxed_in": "r²SCAN", "starting_structure": "a calculated one from the Alexandria database"}, "ground_state": {"method": "r²SCAN", "program": "dft", "energy_above_hull_meV_per_atom": 44, "magnetic_order": "none"}, "notes_on_the_results": {"notes": ["The plasma frequency is 2.53 eV along c, 1.56 along b and 1.50 along a, with a root mean square of 1.92. On their own k-mesh, these sums have 0.84 states per eV and atom at the Fermi level.", "The resistivity times λ is 19.2 × 10⁻¹⁶ Ω m² along c, 52.3 along b and 52.8 along a, with a harmonic mean of 33.3."]}, "run_times": {"this_property": ["r²SCAN single point with band energies, 7 runs (16 atoms, 80 k-points): from 20 s (bands at 40 k-points) to 71 s (bands at 320 k-points) on 16 vCPUs (AMD EPYC), summing to 5.4 min.", "BoltzTraP2, band interpolation and Boltzmann transport, 4 runs (16 atoms, 10 bands): from 2 s (40 irreducible k-points) to 4 s (504 irreducible k-points) on 4 vCPUs (AMD EPYC), summing to 11 s.", "Together these used 87 vCPU-minutes."]}}